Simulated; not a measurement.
{"formula": "Y3Ru2Ge7", "space_group": "Cmmm", "property": "Mössbauer parameters", "of": {"nucleus": "99Ru"}, "method": {"name": "r²SCAN", "program": "dft", "known_error": "In our tests its isomer shifts missed 11 measured ones by 0.06 mm/s on average, of a range of 1.9."}, "notes": ["The parameters are for atoms at rest. Velocities are for the γ ray of 89.4 keV. The coupling is eQVzz, for the excited level's tabulated quadrupole moment Q of +231 mb (Stone, IAEA, INDC(NDS)-0833, 2021).", "The isomer shift is against Ru metal, from the density at the nucleus by a straight line that is fitted to the measured shifts of 11 sites. Four of those are complex ions, which we calculated in salts of our own choice. We haven't compared this nucleus's calculated couplings with measured ones."], "structure": {"cell": {"a": 4.333, "b": 25.327, "c": 4.259}, "sites": [["Y", "2a", 0, 0, 0], ["Y", "4j", 0, 0.3164, 0.5], ["Ru", "4i", 0, 0.1276, 0], ["Ge", "2c", 0.5, 0, 0.5], ["Ge", "4i", 0, 0.2221, 0], ["Ge", "4i", 0, 0.414, 0], ["Ge", "4j", 0, 0.0848, 0.5]], "relaxed_in": "r²SCAN", "starting_structure": "a calculated one from the Alexandria database"}, "values": {"sites": {"Ru": {"isomer_shift_mm_per_s": -0.29, "quadrupole_coupling_mm_per_s": -0.21, "Vzz_1e21_V_per_m2": -2.68, "asymmetry": 0.66, "Vzz_axis": "along b (towards a neighbouring Ge)"}}}, "ground_state": {"method": "r²SCAN", "program": "dft", "energy_above_hull_meV_per_atom": 50, "magnetic_order": "none"}, "notes_on_the_results": {"notes": ["By Löwdin's projections, Ru's d orbitals hold 7.54 electrons, and dxy + dx²−y² − (dxz + dyz)/2 − dz² is −0.07, with z along the axis of Vzz. These counts move charge from anions to cations, so they compare only between sites with like neighbours, and to about 0.03 electron. A positive imbalance makes Vzz more positive, but uneven p orbitals, which aren't counted, often outweigh it."]}, "run_times": {"this_property": ["r²SCAN single point with electric field gradients, 2 runs (12 atoms): 14 s (384 k-points) and 19 s (810 k-points) on 16 vCPUs (AMD EPYC).", "r²SCAN single point (12 atoms, 384 k-points): 17 s on 16 vCPUs (AMD EPYC).", "Together these used 13 vCPU-minutes."]}}